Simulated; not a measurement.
{"formula": "Sr2Ir4Sn3Bi", "space_group": "P-4m2", "property": "plasma frequency and Fermi velocity", "method": {"name": "r²SCAN", "program": "The DFT code and BoltzTraP2 26.3.1", "known_error": "In our tests on 28 metals, its plasma frequencies missed the measured ones by 13% in the median and were mostly too high, most of all in the magnets Fe and FeSn, at 1.7 and 2.6 times the measured."}, "notes": ["BoltzTraP2 interpolated the bands from 228 irreducible k-points. The sums over the Fermi surface are at 300 K, without spin–orbit coupling. The plasma frequency is Drude's, unscreened. All electrons are taken to have one mean free path λ, which isn't calculated. Correlations that make electrons heavier are left out."], "structure": {"cell": {"a": 4.581, "c": 10.829}, "sites": [["Sr", "2g", 0, 0.5, 0.2408], ["Ir", "1a", 0, 0, 0], ["Ir", "1b", 0.5, 0.5, 0], ["Ir", "2g", 0, 0.5, 0.6315], ["Sn", "1c", 0.5, 0.5, 0.5], ["Sn", "2g", 0, 0.5, 0.8741], ["Bi", "1d", 0, 0, 0.5]], "relaxed_in": "r²SCAN", "starting_structure": "a calculated one from the Alexandria database"}, "values": {"plasma_frequency_eV": 3.33, "rms_fermi_velocity_1e5_m_per_s": 4.4, "resistivity_times_mean_free_path_1e-16_ohm_m2": 20.5, "lowest_plasma_frequency_eV": 1.91, "highest_plasma_frequency_eV": 3.85, "resistivity_times_mean_free_path_along_best_axis_1e-16_ohm_m2": 15.7, "resistivity_times_mean_free_path_along_worst_axis_1e-16_ohm_m2": 53.7}, "ground_state": {"method": "r²SCAN", "program": "dft", "energy_above_hull_meV_per_atom": 95, "magnetic_order": "none"}, "notes_on_the_results": {"notes": ["The plasma frequency is 3.85 eV in the ab plane and 1.91 along c, with a root mean square of 3.33. On their own k-mesh, these sums have 0.50 states per eV and atom at the Fermi level.", "The resistivity times λ is 15.7 × 10⁻¹⁶ Ω m² in the ab plane and 53.7 along c, with a harmonic mean of 20.5."]}, "run_times": {"this_property": ["r²SCAN single point with band energies (10 atoms, 196 k-points, bands at 40 k-points): 31 s on 4 vCPUs (Intel Xeon).", "r²SCAN single point with band energies, 4 runs (10 atoms, 196 k-points): from 17 s (bands at 105 k-points) to 70 s (bands at 320 k-points) on 16 vCPUs, summing to 2.7 min.", "BoltzTraP2, band interpolation and Boltzmann transport, 3 runs (10 atoms, 9 bands): from 3 s (40 irreducible k-points) to 4 s (228 irreducible k-points) on 4 vCPUs (Intel Xeon), summing to 10 s.", "Together these used 46 vCPU-minutes."]}}